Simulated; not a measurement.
{"property": "migration barrier of a dopant or an impurity", "host": "LiTaO3", "host_structure": "rhombohedral", "guest": "Pd", "defect": "interstitial Pd", "charge": 2, "unpaired_electrons": 2, "choice_of_charge": "A rough first look in r²SCAN tried the charges +2, +1 and 0. This one was taken as the lowest of those over part of the gap. It needn't be the stable one at a given Fermi level.", "definition": "The highest point of the lowest path that was found on which the guest can travel without end in at least one direction, counted from the defect's lowest form (a form is a relaxed local minimum), at a fixed charge and spin. As for diffusion in equilibrium, the path needn't pass through that form, though a guest that starts there has to get out of it first. The guest may take a host atom's site while that atom stays beside it (within 3.3 Å for the lowest form, unless the path has a lower one, and about 4.7 Å on the way, or 0.3 Å more in the larger cell). It leaves out the energy to form the defect, and any trapping at others.", "method": "Plane-wave PAW DFT in our DFT code, on the host's r²SCAN lattice, with the supercell fixed and all atoms free. Forms were relaxed from many starts and joined by climbing-image elastic bands, in r²SCAN at 420 eV, in 80 sites with one mean-value k-point. The search then went on from its low forms and hops in 250 sites with the Γ point. In all it took 354 relaxations and 247 bands in r²SCAN. r²SCAN's barrier is from single points on the deciding structures, at 520 eV with one mean-value k-point. HSE06's adds to each of those the change from r²SCAN to HSE06 in the 80-site cell, where both relaxed the forms and the bands. HSE06 had no search of its own. The number of unpaired electrons was held, and a path on which it changes could be lower. A charged cell has a uniform background, and no correction, which would nearly cancel in a barrier. There is no zero-point, thermal, spin–orbit or added dispersion term.", "known_errors": "Against measured barriers of interstitials, r²SCAN missed 13 in covalent semiconductors, mostly silicon, by 0.11 eV on average (at worst 0.75 too low); 5 of H, Li and He in TiO₂, SnO₂ and In₂O₃ by 0.42 eV on average (at worst 1.15 too low); and 10 loosely measured ones, most in nitrides, by 0.43 eV on average (at worst 1.15 too low). HSE06 did about as well. None was of a halogen or in HfO₂, ZrO₂ or Al₂O₃, and a measured barrier can include trapping or be along a harder direction. The search can miss a lower form or path. A second one, with other random starts and twice the effort, moved 3 of 97 barriers by over 0.1 eV. VASP, on the same structures, came within 0.02 eV of 18 r²SCAN barriers of closed-shell defects in hosts with a gap, on average, and 0.11 at worst.", "doubts": ["Some of these results are doubtful; see the notes after them."], "migration_barrier_eV": {"r2SCAN": 2.25, "HSE06": 2.32}, "r2SCAN_barrier_is_for_travel": "in all three dimensions", "directions": {"about": "These are r²SCAN's as relaxed, and those by extent count from form A. Directions and planes are in the conventional cell, and stand for their equivalents, which together may span more dimensions than one path does. All but the lowest had a lighter search, and so are upper bounds.", "r2SCAN_barriers_by_extent_of_travel_eV": {"in all three dimensions": 2.26}}, "path": {"about": "Structures and energies here are r²SCAN's as relaxed, before the final single points, and energies count from form A. A letter stands for all of a form's copies by symmetry, and a hop may be taken either way. Up to five of the lowest forms are listed, with those on the path. Other atoms than those named may lie well off their sites.", "forms": {"A": {"r2SCAN_energy_eV": 0.0, "is": "Pd on a site of Li, with a displaced Li atom 3.1 Å from it. Nearest to the guest are 6 O at 2.18 to 2.25 Å."}, "B": {"r2SCAN_energy_eV": 0.47, "is": "Pd between the sites, with a displaced Li atom 3.6 Å from it. Nearest to the guest are 6 O at 2.16 to 2.28 Å."}, "C": {"r2SCAN_energy_eV": 0.66, "is": "Pd 0.4 Å from a site of Li, with a displaced Li atom 2.2 Å from it. Nearest to the guest are 6 O at 2.15 to 2.20 Å and 1 Li at 2.18 Å."}, "D": {"r2SCAN_energy_eV": 0.67, "is": "Pd between the sites. Nearest to the guest are 6 O at 2.18 Å, 1 Li at 2.22 Å and 1 Ta at 2.61 Å."}, "E": {"r2SCAN_energy_eV": 1.97, "is": "Pd between the sites. Nearest to the guest are 6 O at 2.17 to 2.19 Å, 1 Li at 2.22 Å and 1 Ta at 2.63 Å."}, "F": {"r2SCAN_energy_eV": 1.99, "is": "Pd on a site of Ta, with a displaced Li atom 3.0 Å from it, and a host atom on another element's site. Nearest to the guest are 6 O at 2.10 to 2.30 Å."}}, "hops": [{"hop": 1, "between": ["A", "B"], "largest_moves": "Pd by 1.5 Å", "r2SCAN_energies_along_it_eV": [0.0, 0.52, 1.0, 0.63, 0.47]}, {"hop": 2, "between": ["D", "B"], "largest_moves": "Li by 2.9 Å", "r2SCAN_energies_along_it_eV": [0.67, 0.76, 0.93, 1.02, 0.95, 0.82, 0.59, 0.47]}, {"hop": 3, "between": ["C", "D"], "largest_moves": "Pd by 3.0 Å and Li by 1.7 Å", "r2SCAN_energies_along_it_eV": [0.66, 0.84, 1.87, 2.16, 2.26, 2.15, 1.95, 0.96, 0.77, 0.67], "is_the_highest": true, "its_moments_or_occupations_change_on_the_way": true}], "a_sequence_of_hops_that_repeats": [1, 2, 3, 3, 2, 1], "at_the_highest_saddle": "Nearest to the guest are 2 O at 2.01 to 2.02 Å, 2 O at 2.26 to 2.27 Å and 1 O at 2.51 Å."}, "other_spins_with_energies_over_this_lowest_form": [{"unpaired_electrons": 0, "is_a_closed_shell": true, "lowest_form_eV": {"r2SCAN": 0.42, "HSE06": 0.38}, "top_of_its_path_eV": {"r2SCAN": 1.75, "HSE06": 1.71}}], "r2SCAN_as_relaxed_by_sites_in_the_supercell_eV": {"80": 2.28, "250": 2.25, "80, for the larger cell's form and saddle": 2.27}, "structures": {"about": "The cells are the host's r²SCAN ones. The atoms are those within 4.5 Å of the guest, in Å from it, as r²SCAN relaxed them. The saddle needn't lie beside the lowest form.", "space_group": "R3c (161)", "conventional_cell_ang": [[5.137, 0.0, 0.0], [-2.568, 4.449, 0.0], [0.0, 0.0, 13.802]], "supercell_ang": [[0.0, 0.0, -13.802], [0.0, 14.829, 4.601], [12.842, 7.414, -4.601]], "lowest_form": ["Pd 0.00 0.00 0.00", "O 2.01 -0.06 0.84", "O -0.94 1.78 0.83", "O -1.01 -1.76 0.81", "O 0.66 1.46 -1.55", "O -1.60 -0.16 -1.55", "O 0.89 -1.39 -1.53", "Ta 0.00 0.01 -2.94", "Li 0.00 -3.01 -0.57", "Ta -2.63 -1.51 -0.56", "Ta 2.64 -1.51 -0.55", "Ta 0.01 3.04 -0.57", "O 1.57 -2.75 0.76", "O -3.18 -0.05 0.77", "O 1.58 2.80 0.76", "O -1.63 0.21 3.07", "Ta -2.61 1.49 1.77", "O 1.01 1.33 3.07", "Ta 2.60 1.54 1.77", "O 0.68 -1.52 3.11", "Ta 0.04 -3.00 1.95", "Li -2.59 1.50 -2.19", "Li 2.59 1.50 -2.19", "O -1.82 -2.98 -1.52", "Li -2.56 -1.49 2.43", "Li -0.02 2.97 2.43", "Li 2.60 -1.43 2.44", "O 3.55 -0.16 -1.53", "O -1.63 3.17 -1.53", "Li -0.01 -2.96 -2.63", "Ta 0.00 0.04 4.05", "O 1.65 0.19 -3.83", "O -0.99 1.32 -3.85", "O -0.63 -1.52 -3.87"], "highest_saddle": ["Pd 0.00 0.00 0.00", "O -1.27 0.18 -1.55", "O 1.33 -0.27 1.50", "O 1.54 1.20 -1.14", "O -1.52 -1.27 1.10", "O -1.81 1.37 1.08", "Li 0.06 1.66 1.91", "O 1.84 -1.49 -1.06", "Li -0.02 -1.67 -2.06", "Ta -2.75 -0.04 -0.22", "Ta 2.78 -0.03 -0.11", "Ta 0.07 -1.63 2.28", "Ta 0.01 1.49 -2.57", "O -0.62 2.90 -1.24", "O 0.68 -3.06 1.19", "O -0.59 -0.04 3.43", "O -1.00 -3.15 -1.15", "O 0.98 3.16 1.17", "O 0.66 -0.07 -3.49", "O 3.31 1.46 1.10", "Li -2.52 -0.05 2.83", "O -3.27 -1.60 -1.13", "Li -2.51 -3.00 0.47", "Li 2.57 -0.05 3.03", "Li 2.58 -3.00 0.50", "O 3.62 -1.36 1.09", "O -3.64 1.34 -1.12", "O 1.62 1.69 3.41", "O -1.54 -1.73 -3.48", "O -1.60 1.70 -3.57", "O 1.57 -1.72 3.59", "O -4.14 -0.18 1.16", "Li -2.56 2.94 -1.84", "Li 2.62 2.92 -1.81", "Ta 0.03 4.36 -0.22", "O -0.93 2.69 3.36", "Ta -2.54 2.93 2.09", "O 4.29 0.15 -1.17", "Ta 0.01 -4.48 -0.20"]}, "notes_on_the_results": {"doubts": ["If the spin changes on the way, to 0 unpaired electrons, the barrier in r²SCAN could be as low as 1.75 eV. The crossing between the spins wasn't calculated.", "If the spin changes on the way, to 0 unpaired electrons, the barrier in HSE06 could be as low as 1.71 eV. The crossing between the spins wasn't calculated."]}, "warnings_in_any_run_including_those_set_aside": {"cutoff_below_recommended": "The cutoff of 420 eV is below the recommended 500 eV.", "changed_orbitals": "An atom's p, d or f electrons moved to other orbitals or atoms between two SCF runs.", "changed_spin": "The magnetic moment of an atom or the cell changed by 0.5 Bohr magnetons between two SCF runs.", "lost_moment": "An atom or the cell lost its initial magnetic moment.", "neb_electronic_states": "The barrier may be based on energies from two different electronic states.", "barrier_in_doubt": "The path is highest at an end point, so it has no barrier, to the accuracy of force_tolerance.", "neb_end_point": "The first end point is at least 0.020 eV higher than another geometry on the same side of the energy maximum, so the barrier from this end point is underestimated."}, "run_times": ["a first look at one charge, with several r²SCAN relaxations side by side, in our DFT code (81 atoms): 336 s on 16 vCPUs (AMD EPYC).", "a stretch of the search, which is many r²SCAN relaxations and elastic bands, in our DFT code, 11 runs (81 to 251 atoms): 2,416 to 6,602 s each on 16 vCPUs (AMD EPYC).", "r²SCAN single point, in our DFT code, 6 runs (81 atoms): 8 to 18 s each on 16 vCPUs (AMD EPYC).", "r²SCAN single point, at the higher cutoff and on the finer mesh, in our DFT code, 9 runs (251 atoms): 61 to 136 s each on 16 vCPUs (AMD EPYC).", "relaxations in r²SCAN and then in HSE06, in our DFT code, 4 runs (81 atoms): 65 to 122 s each on 16 vCPUs (AMD EPYC).", "elastic bands in r²SCAN and then in HSE06, with their ends' relaxations, in our DFT code, 5 runs (81 atoms): 237 to 1,392 s each on 16 vCPUs (AMD EPYC).", "HSE06 single point, in our DFT code, 2 runs (81 atoms): 40 to 105 s each on 16 vCPUs (AMD EPYC).", "r²SCAN single points that test a closed shell against spin-polarised states, in our DFT code (251 atoms): 222 s on 16 vCPUs (AMD EPYC).", "r²SCAN and HSE06 single points that test a closed shell against spin-polarised states, in our DFT code, 2 runs (81 atoms): 221 to 326 s each on 16 vCPUs (AMD EPYC)."]}